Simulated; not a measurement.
{"formula": "PbSeBr6", "space_group": "R-3", "property": "refractive index and optical absorption", "method": {"name": "r²SCAN+rVV10 by independent particles, moved to HSE06's gap, without excitons, local fields, phonons or spin–orbit coupling", "program": "dft", "known_error": "In our tests on 54 crystals with direct gaps over 1.2 eV, it missed the refractive index measured below the gap by 3% on average, while Abbe numbers were about a quarter too high, and absorption near the edge was often only half the measured."}, "notes": ["The onsets share the error of HSE06's gap. In our tests on ten halides of Tl or Pb, HSE06 without spin–orbit coupling missed the measured gap by 0.3 eV on average, either way.", "In our tests on five halides of Tl or Pb, HSE06's gap with the coupling was 0.4 to 1.0 eV narrower than the measured one.", "The remaining notes are on the crystal's structure and ground state.", "Without spin–orbit coupling, the gap in r²SCAN+rVV10 of a compound of Pb, Bi or Po can be far wider than the real one, as it is in PbTe and Bi₂Te₃.", "With spin–orbit coupling a gap in r²SCAN+rVV10 is usually too narrow, so it needn't be nearer the real one than the gap without."], "caution": "Some of these results are doubtful; see the notes after them.", "values": {"refractive_index_at_long_wavelengths": 2.74, "electronic_permittivity": 7.52, "refractive_index_at_589_nm": 3.41, "refractive_index_at_589_nm_by_polarisation": {"across c": 3.45, "along c": 3.33}, "birefringence_at_long_wavelengths": 0.029, "birefringence_at_589_nm": 0.116, "abbe_number": null, "onset_of_direct_absorption_at_1_per_μm_eV": 1.96, "onset_above_band_gap_eV": 0.22, "onset_of_direct_absorption_at_10_per_μm_eV": 2.36, "direct_absorption_at_589_nm_per_μm": 3.7, "efficiency_of_an_ideal_solar_cell_0.5_μm_thick_by_direct_absorption_percent": 20.5}, "structure": {"cell": {"a": 6.749, "c": 18.904}, "sites": [["Pb", "3a", 0, 0, 0], ["Se", "3b", 0, 0, 0.5], ["Br", "18f", -0.0004, 0.3727, 0.089]], "relaxed_in": "r²SCAN+rVV10", "starting_structure": "a calculated one from the Alexandria database"}, "ground_state": {"method": "r²SCAN+rVV10", "program": "dft", "energy_above_hull_meV_per_atom": 70, "magnetic_order": "none"}, "notes_on_the_results": {"notes": ["Every transition is moved up by 0.43 eV, which makes the least direct gap 1.91 eV, as in HSE06. The band gap in HSE06 is 1.74 eV, and without phonons nothing is absorbed between the two.", "The transition across r²SCAN+rVV10's least direct gap, at Γ, is allowed: its Kane energy 2|p|²/m is 1.40 eV, as a mean over polarisations (0.00 across c and 4.2 along c). Another strong transition lies only 0.05 eV higher, and isn't counted.", "The polarisations' onsets lie close together: their spread, from where one reaches 1 per μm to where all do, is 0.04 eV.", "Up to 9 eV, the mean ε₂, smoothed by 0.1 eV, has peaks of 12 at 3.4 eV and 6.1 at 5.7 eV.", "Light of 589 nm lies above the direct gap, so the index there is the real part of a complex one, which we haven't tested and which can change fast with the wavelength. The mean index rises by 0.4248 from 656 to 486 nm, for an Abbe number of 5.7, which doesn't count, since the crystal absorbs at or near those wavelengths.", "Sunlight (AM1.5G) offers 21.4 mA/cm² above the band gap of 1.74 eV, of which a film 500 nm thick on a mirror, with no reflection at its front, absorbs 15.5 by direct transitions. With only the radiative loss of a perfect absorber with that gap, a film's efficiency would be 20.5%.", "Spin–orbit coupling, which is left out, narrows the least direct gap by 0.41 eV, and may move the onsets by as much. The absorption at 589 nm could then be much stronger. A solar cell's efficiency could be far from this one."]}, "run_times": {"this_property": ["HSE06 single point with band energies (8 atoms, 4×4×4 k-mesh, bands at 1 k-point): 13 s on 16 vCPUs (Intel Xeon).", "r²SCAN+rVV10 single point with independent-particle optics (8 atoms, 81 k-points, 80 bands, k·p interpolation between the k-points): 47 s on 4 vCPUs (Intel Xeon).", "r²SCAN+rVV10 single point with independent-particle optics (8 atoms, 81 k-points, 1 k-point for the optics, 14 empty bands): 34 s on 4 vCPUs (Intel Xeon).", "Together these used 8.9 vCPU-minutes."]}}